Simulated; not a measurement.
{"formula": "CaLaAu10", "space_group": "Pmmm", "property": "electric field gradients and quadrupole couplings", "method": {"name": "r²SCAN", "program": "dft", "known_error": "These runs use's own PAW data, which differ from the ground state's."}, "notes": ["The gradients are for atoms at rest. Vzz is the tensor's principal value of largest size. A coupling is the size of eQVzz/h, for the isotope's tabulated quadrupole moment Q (Stone, IAEA, INDC(NDS)-0833, 2021). A site's number counts its element's sites in the structure's order.", "Spin–orbit coupling is left out, which can move the gradients at and beside Au. In our tests it moved some heavy elements' by next to nothing, and Bi's in Bi₂Se₃ by over half."], "caution": "Some of these results are doubtful; see the notes after them.", "structure": {"cell": {"a": 4.673, "b": 5.572, "c": 9.606}, "sites": [["Ca", "1a", 0, 0, 0], ["La", "1g", 0, 0.5, 0.5], ["Au", "1d", 0.5, 0, 0.5], ["Au", "1f", 0.5, 0.5, 0], ["Au", "2q", 0, 0, 0.3285], ["Au", "2r", 0, 0.5, 0.1623], ["Au", "4v", 0.5, 0.2522, 0.2522]], "relaxed_in": "r²SCAN", "starting_structure": "a calculated one from the Alexandria database"}, "values": {"sites": {"Ca": {"Vzz_1e21_V_per_m2": 2.96, "asymmetry": 0.06, "isotope": "43Ca", "quadrupole_coupling_size_MHz": 2.92, "highest_NQR_line_MHz": 0.625}, "La": {"Vzz_1e21_V_per_m2": 11.3, "asymmetry": 0.1, "isotope": "139La", "quadrupole_coupling_size_MHz": 56.2, "highest_NQR_line_MHz": 12.0}, "Au1": {"Vzz_1e21_V_per_m2": 21.5, "asymmetry": 0.9, "Vzz_axis": "along b", "isotope": "197Au", "quadrupole_coupling_size_MHz": 284, "highest_NQR_line_MHz": 160}, "Au2": {"Vzz_1e21_V_per_m2": 22.0, "asymmetry": 0.56, "Vzz_axis": "along b", "isotope": "197Au", "quadrupole_coupling_size_MHz": 290, "highest_NQR_line_MHz": 152}, "Au3": {"Vzz_1e21_V_per_m2": -22.6, "asymmetry": 0.04, "Vzz_axis": "along a", "isotope": "197Au", "quadrupole_coupling_size_MHz": 299, "highest_NQR_line_MHz": 150}, "Au4": {"Vzz_1e21_V_per_m2": -21.3, "asymmetry": 0.13, "Vzz_axis": "along a", "isotope": "197Au", "quadrupole_coupling_size_MHz": 282, "highest_NQR_line_MHz": 141}, "Au5": {"Vzz_1e21_V_per_m2": 22.6, "asymmetry": 0.69, "Vzz_axis": "at 60° to its shortest bond (to Au)", "isotope": "197Au", "quadrupole_coupling_size_MHz": 298, "highest_NQR_line_MHz": 161}}}, "ground_state": {"method": "r²SCAN", "program": "dft", "energy_above_hull_meV_per_atom": 39, "magnetic_order": "none"}, "notes_on_the_results": {"notes": ["By Löwdin's projections in the DFT code, Au2's d orbitals hold 9.73 electrons, and dxy + dx²−y² − (dxz + dyz)/2 − dz² is −0.04, with z along the axis of Vzz; Au3's d orbitals hold 9.70 electrons, and dxy + dx²−y² − (dxz + dyz)/2 − dz² is +0.01, with z along the axis of Vzz; Au5's d orbitals hold 9.72 electrons, and dxy + dx²−y² − (dxz + dyz)/2 − dz² is −0.02, with z along the axis of Vzz. These counts move charge from anions to cations, so they compare only between sites with like neighbours, and to about 0.03 electron. A positive imbalance makes Vzz more positive, but uneven p orbitals, which aren't counted, often outweigh it.", "The gradient at Au1, Au2, Au3, Au4 and Au5 is less sure than the known error says. Those of linear gold(I) were 11 to 38% too small, and those of square-planar gold(III) up to 1.9 mm/s off, most of all where the measured one is near zero.", "At Ca and La, a coarser mesh of k-points may change the gradient by up to a quarter, or by 0.04 × 10²¹ V/m² where it is small.", "Where the asymmetry is near 1, Vzz's sign and axis say little."]}, "run_times": {"this_property": ["r²SCAN single point with electric field gradients (12 atoms, 792 k-points): 3.4 min on 4 vCPUs (Intel Xeon).", "r²SCAN single point with electric field gradients on a coarser k-mesh as a check (12 atoms, 378 k-points): 36 s on 4 vCPUs (Intel Xeon).", "r²SCAN single point (12 atoms, 378 k-points): 15 s on 16 vCPUs (AMD EPYC).", "Together these used 20 vCPU-minutes."]}}